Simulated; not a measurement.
{"film": "hydrogenated amorphous silicon carbide (SiC:H) with 42% H", "gas": "CH₃OH", "bond": "Si–Si", "reaction": "Si–Si + CH₃OH → Si–OCH₃ + H–Si", "method": "Plane-wave PAW DFT in VASP 6.6.1, at Γ, in fixed periodic cells with one molecule and no spin. The learned potential PET-MAD, with D3(BJ), proposed paths from each bond's roomiest sides, chose the bonds that DFT repeats, and chose the optimiser's steps. r²SCAN+rVV10 converged every minimum and saddle on its own forces at 400 eV, and relaxed down both sides of each saddle. Vibrations, and the energies that an outcome or a doubt quotes, are also at those settings. The other energies are single points at those structures, at 600 eV and with harder PAW datasets for most non-metals, in r²SCAN+rVV10, r²SCAN, rev-vdW-DF2 and PBE0-D3(BJ), of which the last three may prefer other structures. The top and the products were also tried as a triplet and with opposed spins, in r²SCAN+rVV10.", "cells": "The film is modelled by 5 periodic cells, with no surface, which were chosen from 12 for a low energy and a wide gap. Each was built from chosen groups, with no dangling bond, by Wooten, Winer and Weaire's bond switching on our own rough springs, at a chosen 1.95 g/cm³, so its chemistry is assumed, and a deposited film has more defects. The learned potential PET-MAD-S 1.6 then relaxed each, with or without a brief anneal, and kept whichever of 70 or more local disturbances lowered it, and r²SCAN+rVV10 relaxed it to zero stress. This record uses 5 of them, with their atoms relaxed again in VASP.", "atoms_in_a_cell": {"Si": 40, "C": 44, "H": 60}, "check_against_measurements": "These reactions missed our check against the literature, which is thin, and covers only H₂O and H₂ at Si–O, Ge–O, Si–Si and Si–N. With zero-point energies, r²SCAN+rVV10's lowest energies of reaction were 0.5 to 1.6 eV under four measured enthalpies, in silica, a sodium silicate and amorphous silicon, with one sign right. That mean error of 1.1 eV, or 530% of their size, misses both our first mark of 35% and the looser 0.3 eV that replaced it. Looking afterwards, we found each measured value between our lowest and typical ones, so these quickly made cells' most strained bonds are probably weaker than those that such measurements see. Only two of three measured orders were right, as H₂ came out harder to free from silicon than from its nitride. Two barriers met their mark of 25% on average, which says little: H₂'s release from silicon was 36% too high, and SiO₂'s typical barrier for H₂O matched a value that a model only extrapolates from the growth of cracks.", "known_errors": "In 14 such reactions of small molecules, all four functionals put the top too low against CCSD(T), by 0.16 to 0.23 eV on average (12 to 18%). So their agreement doesn't bound the error, and a rate may be 10³ to 10⁴ times too high at 25 °C, though tunnelling would raise the true one. Their energies of reaction were 0.03 to 0.05 eV off (4 to 8%). At 26 bonds in films, none of them a sulphide or selenide, our second DFT code agreed in r²SCAN+rVV10 to about 0.01 eV (1 to 2%). So did a 2×2×2 mesh, but for In₂O₃ and silicon's Si–Si, where it was 0.05 to 0.08 eV higher (3 to 13%). The search can miss the molecule's lowest pose near a bond, which leaves a barrier too low. The rest is by the learned potential. In a cell twice as wide, tops moved by 0.05 eV on average (3%) and products by 0.08 eV (13%), mostly down. The choice of random bonds leaves a typical value unsure by about 0.2 eV (11% of a top, and 27% of an energy of reaction), and a lowest value depends on these cells' few most strained bonds. In eight cases of silicon's compounds with no metal, a search with twice the effort moved no lowest or median top or energy of reaction by over 0.07 eV (7% of their mean size).", "definitions": "The molecule H–Y splits across one of the film's bonds M–X, to give M–Y and X–H. Here M is Si, X is Si, and Y is the molecule's O. Energies over the free gas include the strain of making room in a cell of fixed volume, which a surface would spare, and which can outweigh the bonds' own energies in a dense film or for a large molecule. The molecule reacts alone, inside the film. A second molecule, a surface, a charge or a radical can lower the barrier greatly. Other reactions, as where H goes to an atom that isn't bonded to M, weren't searched, and may be easier or end lower. These products too may lie lower once they have moved further apart. The top is the path's highest saddle, and the barrier counts from the lowest minimum found before it, which is usually the intact molecule near the bond or bound to M. Its way through the film to that minimum isn't included, and may be the slower step. The potential also proposed other forms of the molecule and of the products near the path's two ends, and the ways between those and the path weren't followed. The energy of reaction is that of the products' lowest form found. Where the film relaxed lower once the gas was taken away, energies count from that. Rates are for one bond, by harmonic transition-state theory, with no tunnelling or back reaction. Only the molecule, M, X and X's own H vibrate, none more softly than 60 cm⁻¹. A prefactor goes with the barrier as given, and so holds the zero-point term. The rate at 1 bar is the rate once there times the chance that a molecule is there, in equilibrium with an ideal gas, and free energies have each gas at 1 bar. The film needn't last at these temperatures.", "search": "The cells have 40 such bonds, counting each from both ends. The potential searched 40 at random. At the random ones it found a saddle at 16, products that didn't last at 11, other bonds reacting too or instead at 8 and no path at 5. Those counts aren't DFT's.", "summary_eV": {"the lowest top over the free gas": {"r²SCAN+rVV10": 1.19, "r²SCAN": 1.58, "rev-vdW-DF2": 1.22, "PBE0-D3(BJ)": 1.3}, "the barrier at the bond with the lowest top": {"r²SCAN+rVV10": 1.68, "r²SCAN": 1.69, "rev-vdW-DF2": 1.63, "PBE0-D3(BJ)": 1.75}, "the lowest energy of reaction": {"r²SCAN+rVV10": -0.4, "r²SCAN": -0.01, "rev-vdW-DF2": -0.12, "PBE0-D3(BJ)": -0.43}, "a typical top over the free gas": {"r²SCAN+rVV10": 2.72, "r²SCAN": 3.15, "rev-vdW-DF2": 2.74, "PBE0-D3(BJ)": 2.74, "note": "It's over 3 bonds. The potential found a path of this reaction's own at only 16 of 40 random bonds."}, "a typical barrier": {"r²SCAN+rVV10": 1.63, "r²SCAN": 1.64, "rev-vdW-DF2": 1.59, "PBE0-D3(BJ)": 1.74, "note": "It's over 3 bonds. The potential found a path of this reaction's own at only 16 of 40 random bonds."}, "a typical energy of reaction": {"r²SCAN+rVV10": 0.63, "r²SCAN": 1.03, "rev-vdW-DF2": 0.86, "PBE0-D3(BJ)": 0.61, "note": "It's over 3 bonds. The potential found a path of this reaction's own at only 16 of 40 random bonds."}}, "methods_agree_on": {"the sign of the lowest energy of reaction": true, "the sign of a typical energy of reaction": true, "the order of the bonds' tops": true, "the order of their energies of reaction": false}, "bonds": [{"cell": 3, "atoms_M_and_X": [10, 2], "chosen_for": "a low top and low products", "outcome": "The path has one saddle. The barrier counts from another minimum of the molecule's, which lies 0.08 eV under the path's start. The products' lowest form is 0.31 eV under the path's own end.", "over_the_free_gas_and_the_bare_film_eV": {"before the top": {"r²SCAN+rVV10": -0.49, "r²SCAN": -0.11, "rev-vdW-DF2": -0.42, "PBE0-D3(BJ)": -0.45}, "top": {"r²SCAN+rVV10": 1.19, "r²SCAN": 1.58, "rev-vdW-DF2": 1.22, "PBE0-D3(BJ)": 1.3}, "products": {"r²SCAN+rVV10": -0.4, "r²SCAN": -0.01, "rev-vdW-DF2": -0.12, "PBE0-D3(BJ)": -0.43}}, "barrier_eV": {"r²SCAN+rVV10": 1.68, "r²SCAN": 1.69, "rev-vdW-DF2": 1.63, "PBE0-D3(BJ)": 1.75}, "r²SCAN+rVV10": {"zero-point_energies_to_add_eV": {"before the top": 0.04, "top": -0.11, "products": 0.04}, "top's_imaginary_wavenumber_with_the_rest_of_the_film_held_per_cm": 1202, "bare_film": {"M's_neighbours_Å": "C 1.85, C 1.88, C 1.88, Si 2.40", "X's_neighbours_Å": "C 1.89, C 1.89, C 1.98, Si 2.40", "angles_at_X_from_M_degrees": [96, 101, 118], "distances_Å": {"M–X": 2.4}, "Bader_charges": {"M": 2.12, "X": 2.0}, "gap_at_Γ_eV": {"r²SCAN+rVV10": 2.92, "PBE0-D3(BJ)": 4.32}}, "before the top": {"distances_Å": {"M–X": 2.41, "M–Y": 5.15, "Y–H": 0.97, "X–H": 5.41}, "Bader_charges": {"M": 2.06, "X": 2.02, "Y": -1.16, "H": 0.6}, "Y's_neighbours_Å": "H 0.97, C 1.42", "gap_at_Γ_eV": {"r²SCAN+rVV10": 2.92, "PBE0-D3(BJ)": 4.32}}, "top": {"distances_Å": {"M–X": 2.72, "M–Y": 2.01, "Y–H": 1.25, "X–H": 1.77}, "Bader_charges": {"M": 2.64, "X": 2.25, "Y": -1.23, "H": -0.16}, "gap_at_Γ_eV": {"r²SCAN+rVV10": 2.96, "PBE0-D3(BJ)": 4.36}}, "products": {"distances_Å": {"M–X": 3.59, "M–Y": 1.68, "Y–H": 4.09, "X–H": 1.5}, "Bader_charges": {"M": 2.92, "X": 2.73, "Y": -1.4, "H": -0.69}, "Y's_neighbours_Å": "C 1.43, Si 1.68", "gap_at_Γ_eV": {"r²SCAN+rVV10": 2.92, "PBE0-D3(BJ)": 4.32}}, "atoms_about_M_at_the_top_Å": "Si(M) 0.00 0.00 0.00; H(H) -0.21 0.42 -1.71; C 0.49 -1.80 -0.06; C 1.08 1.23 0.93; C -1.43 -0.12 1.24; O(Y) 1.02 0.21 -1.72; H 1.43 -1.80 -0.62; H 0.41 2.00 1.34; H 1.85 1.73 0.34; Si(X) -1.93 0.03 -1.91; H -0.69 2.50 -0.86; C 2.14 1.01 -2.06; H 1.95 2.07 -1.87; H 3.01 0.70 -1.46; C -3.13 1.21 -0.94; C -2.37 -1.78 -1.87; Si -2.15 2.80 -0.98; H -0.56 1.18 -3.61; H 2.17 -1.78 -2.80; C -1.44 0.52 -3.67; H 2.37 0.87 -3.12; H 1.33 -1.21 -4.34; H -2.20 1.14 -4.14", "rates": {"25 °C": {"log10_prefactor_per_s": 14.6, "log10_rate_once_there_per_s": -13.8, "log10_rate_at_1_bar_per_s": -14.6, "its_range_over_the_methods": [-21.2, -14.6], "free_energy_of_reaction_eV": 0.2}, "400 °C": {"log10_prefactor_per_s": 13.2, "log10_rate_once_there_per_s": 0.6, "log10_rate_at_1_bar_per_s": -4.1, "its_range_over_the_methods": [-7.0, -4.1], "free_energy_of_reaction_eV": 0.94}, "900 °C": {"log10_prefactor_per_s": 12.8, "log10_rate_once_there_per_s": 5.5, "log10_rate_at_1_bar_per_s": -0.2, "its_range_over_the_methods": [-1.9, -0.2], "free_energy_of_reaction_eV": 1.87}}}}, {"cell": 4, "atoms_M_and_X": [12, 7], "chosen_for": "being typical", "outcome": "The path has one saddle. The barrier counts from another minimum of the molecule's, which lies 0.08 eV under the path's start.", "over_the_free_gas_and_the_bare_film_eV": {"before the top": {"r²SCAN+rVV10": -0.66, "r²SCAN": -0.29, "rev-vdW-DF2": -0.65, "PBE0-D3(BJ)": -0.64}, "top": {"r²SCAN+rVV10": 2.53, "r²SCAN": 2.95, "rev-vdW-DF2": 2.49, "PBE0-D3(BJ)": 2.65}, "products": {"r²SCAN+rVV10": 0.77, "r²SCAN": 1.17, "rev-vdW-DF2": 0.93, "PBE0-D3(BJ)": 0.9}}, "barrier_eV": {"r²SCAN+rVV10": 3.19, "r²SCAN": 3.23, "rev-vdW-DF2": 3.14, "PBE0-D3(BJ)": 3.29}, "r²SCAN+rVV10": {"zero-point_energies_to_add_eV": {"before the top": 0.02, "top": -0.07, "products": 0.01}, "top's_imaginary_wavenumber_with_the_rest_of_the_film_held_per_cm": 428, "bare_film": {"M's_neighbours_Å": "C 1.86, C 1.89, C 1.89, Si 2.38", "X's_neighbours_Å": "C 1.91, C 1.92, C 1.92, Si 2.38", "angles_at_X_from_M_degrees": [97, 109, 115], "distances_Å": {"M–X": 2.38}, "Bader_charges": {"M": 2.13, "X": 2.03}, "gap_at_Γ_eV": {"r²SCAN+rVV10": 3.24, "PBE0-D3(BJ)": 4.67}}, "before the top": {"distances_Å": {"M–X": 2.38, "M–Y": 5.07, "Y–H": 0.97, "X–H": 4.71}, "Bader_charges": {"M": 2.15, "X": 2.01, "Y": -1.16, "H": 0.59}, "Y's_neighbours_Å": "H 0.97, C 1.43", "gap_at_Γ_eV": {"r²SCAN+rVV10": 3.25, "PBE0-D3(BJ)": 4.67}}, "top": {"distances_Å": {"M–X": 2.5, "M–Y": 1.82, "Y–H": 1.85, "X–H": 2.31}, "Bader_charges": {"M": 2.42, "X": 1.84, "Y": -1.32, "H": 0.17}, "other_bonds_changed": {"made": {"H–H(H)": 1}}, "gap_at_Γ_eV": {"r²SCAN+rVV10": 2.73, "PBE0-D3(BJ)": 4.14}}, "products": {"distances_Å": {"M–X": 3.09, "M–Y": 1.72, "Y–H": 2.7, "X–H": 1.54}, "Bader_charges": {"M": 2.84, "X": 2.72, "Y": -1.37, "H": -0.75}, "Y's_neighbours_Å": "C 1.40, Si 1.72", "other_bonds_changed": {"made": {"Si(M)–H(H)": 1}}, "gap_at_Γ_eV": {"r²SCAN+rVV10": 3.28, "PBE0-D3(BJ)": 4.69}}, "atoms_about_M_at_the_top_Å": "Si(M) 0.00 0.00 0.00; O(Y) 1.34 0.42 1.15; C 1.31 -1.28 -0.57; C -1.25 1.02 1.12; C -1.53 -1.16 -0.53; H(H) 0.96 1.80 -0.03; H -1.28 0.37 2.01; H 2.27 -0.78 -0.57; Si(X) 0.51 1.10 -2.18; H -2.28 -1.02 0.26; H 1.06 -1.70 -1.56; H -0.80 1.94 1.51; H 0.96 2.49 0.46; H -0.02 -1.61 2.39; C 1.37 1.10 2.37; Si -2.31 -0.17 -1.90; H -1.62 2.74 -0.45; H 0.68 0.68 3.12; C 0.97 -2.09 2.37; H 1.11 2.17 2.26; C -1.01 0.46 -3.17; H 1.69 -1.31 2.60; H -0.56 -0.48 -3.55; C 2.02 0.26 -3.01; H 3.62 0.30 -0.79; H 1.65 -0.74 -3.26; H 2.40 1.07 2.77; C 0.82 3.02 -2.21; Si 1.70 3.46 -0.63; H 3.56 1.97 -0.49; H 2.12 0.74 -3.99; C 3.46 3.05 -0.32", "rates": {"25 °C": {"log10_prefactor_per_s": 12.7, "log10_rate_once_there_per_s": -41.3, "log10_rate_at_1_bar_per_s": -41.3, "its_range_over_the_methods": [-45.2, -40.4], "free_energy_of_reaction_eV": 1.34}, "400 °C": {"log10_prefactor_per_s": 11.6, "log10_rate_once_there_per_s": -12.4, "log10_rate_at_1_bar_per_s": -14.9, "its_range_over_the_methods": [-18.0, -14.6], "free_energy_of_reaction_eV": 2.07}, "900 °C": {"log10_prefactor_per_s": 11.2, "log10_rate_once_there_per_s": -2.5, "log10_rate_at_1_bar_per_s": -6.7, "its_range_over_the_methods": [-8.5, -6.6], "free_energy_of_reaction_eV": 3.0}}}}, {"cell": 4, "atoms_M_and_X": [27, 40], "chosen_for": "being typical", "outcome": "The path has one saddle. The products' lowest form is 0.25 eV under the path's own end.", "over_the_free_gas_and_the_bare_film_eV": {"before the top": {"r²SCAN+rVV10": 1.96, "r²SCAN": 2.4, "rev-vdW-DF2": 2.05, "PBE0-D3(BJ)": 1.82}, "top": {"r²SCAN+rVV10": 2.75, "r²SCAN": 3.2, "rev-vdW-DF2": 2.77, "PBE0-D3(BJ)": 2.74}, "products": {"r²SCAN+rVV10": 0.42, "r²SCAN": 0.82, "rev-vdW-DF2": 0.7, "PBE0-D3(BJ)": 0.33}}, "barrier_eV": {"r²SCAN+rVV10": 0.8, "r²SCAN": 0.79, "rev-vdW-DF2": 0.72, "PBE0-D3(BJ)": 0.92}, "r²SCAN+rVV10": {"zero-point_energies_to_add_eV": {"before the top": 0.13, "top": 0.03, "products": 0.09}, "top's_imaginary_wavenumber_with_the_rest_of_the_film_held_per_cm": 322, "bare_film": {"M's_neighbours_Å": "C 1.89, C 1.92, C 1.94, Si 2.47", "X's_neighbours_Å": "C 1.93, C 1.94, C 1.96, Si 2.47", "angles_at_X_from_M_degrees": [101, 110, 119], "distances_Å": {"M–X": 2.47}, "Bader_charges": {"M": 2.02, "X": 1.96}, "gap_at_Γ_eV": {"r²SCAN+rVV10": 3.24, "PBE0-D3(BJ)": 4.67}}, "before the top": {"distances_Å": {"M–X": 2.51, "M–Y": 2.42, "Y–H": 0.97, "X–H": 4.05}, "Bader_charges": {"M": 2.07, "X": 1.95, "Y": -1.21, "H": 0.61}, "Y's_neighbours_Å": "H 0.97, C 1.41", "gap_at_Γ_eV": {"r²SCAN+rVV10": 3.3, "PBE0-D3(BJ)": 4.72}}, "top": {"distances_Å": {"M–X": 3.02, "M–Y": 1.97, "Y–H": 1.06, "X–H": 2.05}, "Bader_charges": {"M": 2.54, "X": 1.68, "Y": -1.26, "H": 0.47}, "gap_at_Γ_eV": {"r²SCAN+rVV10": 2.93, "PBE0-D3(BJ)": 4.32}}, "products": {"distances_Å": {"M–X": 3.6, "M–Y": 1.65, "Y–H": 2.07, "X–H": 1.46}, "Bader_charges": {"M": 2.86, "X": 2.7, "Y": -1.4, "H": -0.68}, "Y's_neighbours_Å": "C 1.39, Si 1.65", "gap_at_Γ_eV": {"r²SCAN+rVV10": 3.28, "PBE0-D3(BJ)": 4.76}}, "atoms_about_M_at_the_top_Å": "Si(M) 0.00 0.00 0.00; C 1.64 0.88 0.05; C -1.20 1.48 0.05; C -0.47 -1.07 1.56; O(Y) -0.15 0.05 -1.96; H(H) 0.31 -0.89 -1.86; H -1.81 -0.95 -1.29; H 1.50 1.77 0.68; H -0.88 2.16 -0.76; H -1.09 2.05 0.97; H -2.26 1.29 -0.07; C -1.53 -0.29 -2.12; H 0.65 1.35 2.41; Si -0.35 0.34 2.80; Si(X) 0.39 -2.79 -1.08; H -2.13 0.61 -2.07; H -1.68 -0.82 -3.06; H 2.09 1.02 -2.79; C 0.21 -3.84 0.52; H -1.16 1.07 -3.80; C 2.28 -3.17 -1.31; H 2.78 -0.64 -3.06; H -0.85 -4.09 0.66; C -0.91 -3.53 -2.43; H 1.48 -1.68 -3.92; H -0.16 -1.29 -4.33; H 0.67 0.99 -4.54; H 2.48 -4.22 -1.09; C 0.67 -1.97 -4.58; H 1.24 -4.84 -2.26", "rates": {"25 °C": {"log10_prefactor_per_s": 14.3, "log10_rate_once_there_per_s": 0.8, "log10_rate_at_1_bar_per_s": -44.1, "its_range_over_the_methods": [-51.5, -43.8], "free_energy_of_reaction_eV": 1.09}, "400 °C": {"log10_prefactor_per_s": 13.4, "log10_rate_once_there_per_s": 7.4, "log10_rate_at_1_bar_per_s": -18.0, "its_range_over_the_methods": [-21.3, -17.8], "free_energy_of_reaction_eV": 1.87}, "900 °C": {"log10_prefactor_per_s": 13.1, "log10_rate_once_there_per_s": 9.7, "log10_rate_at_1_bar_per_s": -8.9, "its_range_over_the_methods": [-10.8, -8.8], "free_energy_of_reaction_eV": 2.87}}}}, {"cell": 4, "atoms_M_and_X": [40, 27], "chosen_for": "being typical", "outcome": "The path has one saddle. The barrier counts from another minimum of the molecule's, which lies 0.20 eV under the path's start.", "over_the_free_gas_and_the_bare_film_eV": {"before the top": {"r²SCAN+rVV10": 1.96, "r²SCAN": 2.4, "rev-vdW-DF2": 2.05, "PBE0-D3(BJ)": 1.82}, "top": {"r²SCAN+rVV10": 2.86, "r²SCAN": 3.3, "rev-vdW-DF2": 2.95, "PBE0-D3(BJ)": 2.82}, "products": {"r²SCAN+rVV10": 0.7, "r²SCAN": 1.12, "rev-vdW-DF2": 0.95, "PBE0-D3(BJ)": 0.6}}, "barrier_eV": {"r²SCAN+rVV10": 0.91, "r²SCAN": 0.9, "rev-vdW-DF2": 0.9, "PBE0-D3(BJ)": 1.0}, "r²SCAN+rVV10": {"zero-point_energies_to_add_eV": {"before the top": 0.13, "top": -0.02, "products": 0.09}, "top's_imaginary_wavenumber_with_the_rest_of_the_film_held_per_cm": 940, "bare_film": {"M's_neighbours_Å": "C 1.93, C 1.94, C 1.96, Si 2.47", "X's_neighbours_Å": "C 1.89, C 1.92, C 1.94, Si 2.47", "angles_at_X_from_M_degrees": [94, 119, 126], "distances_Å": {"M–X": 2.47}, "Bader_charges": {"M": 1.96, "X": 2.02}, "gap_at_Γ_eV": {"r²SCAN+rVV10": 3.24, "PBE0-D3(BJ)": 4.67}}, "before the top": {"distances_Å": {"M–X": 2.51, "M–Y": 3.11, "Y–H": 0.97, "X–H": 3.02}, "Bader_charges": {"M": 1.95, "X": 2.06, "Y": -1.21, "H": 0.61}, "Y's_neighbours_Å": "H 0.97, C 1.41", "gap_at_Γ_eV": {"r²SCAN+rVV10": 3.3, "PBE0-D3(BJ)": 4.72}}, "top": {"distances_Å": {"M–X": 2.94, "M–Y": 2.1, "Y–H": 1.19, "X–H": 1.74}, "Bader_charges": {"M": 2.5, "X": 2.24, "Y": -1.22, "H": -0.12}, "gap_at_Γ_eV": {"r²SCAN+rVV10": 3.26, "PBE0-D3(BJ)": 4.72}}, "products": {"distances_Å": {"M–X": 3.57, "M–Y": 1.68, "Y–H": 2.2, "X–H": 1.49}, "Bader_charges": {"M": 2.85, "X": 2.74, "Y": -1.44, "H": -0.65}, "Y's_neighbours_Å": "C 1.42, Si 1.68", "gap_at_Γ_eV": {"r²SCAN+rVV10": 3.29, "PBE0-D3(BJ)": 4.76}}, "atoms_about_M_at_the_top_Å": "Si(M) 0.00 0.00 0.00; H(H) 0.22 1.77 -0.07; C 1.88 -0.30 -0.06; C -1.27 -0.63 -1.32; C -0.25 -0.97 1.66; O(Y) 0.48 1.65 -1.22; H 0.86 -1.98 -1.12; H 2.07 -1.35 0.20; H -1.32 -1.21 1.79; H -1.50 2.23 -1.08; C 0.35 -2.83 -0.67; Si(X) -0.51 2.60 1.28; C -0.62 2.35 -1.73; Si 0.55 -2.68 1.23; H 1.04 1.08 -2.89; C -0.97 1.72 2.87; H -0.89 2.01 -2.74; H 2.31 2.12 -1.82; C 0.70 0.42 -3.67; H -0.36 3.40 -1.76; C 1.06 3.70 1.24; C 3.24 1.59 -2.03; C -1.78 3.91 0.77; H -2.75 3.58 0.39; H 1.61 3.90 -1.63; H -1.31 4.53 -0.01; H 0.84 4.60 1.82; Si -0.83 3.15 4.06; H -1.97 4.57 1.63; H 0.21 4.12 3.64", "rates": {"25 °C": {"log10_prefactor_per_s": 15.2, "log10_rate_once_there_per_s": -0.1, "log10_rate_at_1_bar_per_s": -45.0, "its_range_over_the_methods": [-52.4, -44.2], "free_energy_of_reaction_eV": 1.37}, "400 °C": {"log10_prefactor_per_s": 13.9, "log10_rate_once_there_per_s": 7.1, "log10_rate_at_1_bar_per_s": -18.3, "its_range_over_the_methods": [-21.6, -17.9], "free_energy_of_reaction_eV": 2.16}, "900 °C": {"log10_prefactor_per_s": 13.5, "log10_rate_once_there_per_s": 9.6, "log10_rate_at_1_bar_per_s": -9.0, "its_range_over_the_methods": [-10.9, -8.8], "free_energy_of_reaction_eV": 3.17}}}}, {"cell": 5, "atoms_M_and_X": [20, 22], "chosen_for": "a low top", "outcome": "The path has one saddle. The barrier counts from another minimum of the molecule's, which lies 0.07 eV under the path's start.", "over_the_free_gas_and_the_bare_film_eV": {"before the top": {"r²SCAN+rVV10": 0.17, "r²SCAN": 0.56, "rev-vdW-DF2": 0.35, "PBE0-D3(BJ)": 0.11}, "top": {"r²SCAN+rVV10": 1.69, "r²SCAN": 2.11, "rev-vdW-DF2": 1.73, "PBE0-D3(BJ)": 1.79}, "products": {"r²SCAN+rVV10": -0.38, "r²SCAN": 0.01, "rev-vdW-DF2": -0.21, "PBE0-D3(BJ)": -0.26}}, "barrier_eV": {"r²SCAN+rVV10": 1.53, "r²SCAN": 1.55, "rev-vdW-DF2": 1.39, "PBE0-D3(BJ)": 1.68}, "r²SCAN+rVV10": {"zero-point_energies_to_add_eV": {"before the top": 0.08, "top": -0.05, "products": 0.04}, "top's_imaginary_wavenumber_with_the_rest_of_the_film_held_per_cm": 589, "bare_film": {"M's_neighbours_Å": "C 1.86, C 1.88, Si 2.28, Si 2.39", "X's_neighbours_Å": "H 1.49, C 1.83, C 1.91, Si 2.39", "angles_at_X_from_M_degrees": [98, 116, 116], "distances_Å": {"M–X": 2.39}, "Bader_charges": {"M": 1.65, "X": 2.0}, "gap_at_Γ_eV": {"r²SCAN+rVV10": 2.84, "PBE0-D3(BJ)": 4.35}}, "before the top": {"distances_Å": {"M–X": 2.39, "M–Y": 5.22, "Y–H": 0.97, "X–H": 5.99}, "Bader_charges": {"M": 1.52, "X": 2.01, "Y": -1.2, "H": 0.61}, "Y's_neighbours_Å": "H 0.97, C 1.41", "gap_at_Γ_eV": {"r²SCAN+rVV10": 2.78, "PBE0-D3(BJ)": 4.28}}, "top": {"distances_Å": {"M–X": 2.95, "M–Y": 1.92, "Y–H": 1.1, "X–H": 1.94}, "Bader_charges": {"M": 1.85, "X": 1.76, "Y": -1.29, "H": 0.41}, "gap_at_Γ_eV": {"r²SCAN+rVV10": 2.5, "PBE0-D3(BJ)": 3.92}}, "products": {"distances_Å": {"M–X": 3.73, "M–Y": 1.67, "Y–H": 2.49, "X–H": 1.48}, "Bader_charges": {"M": 2.31, "X": 2.72, "Y": -1.4, "H": -0.67}, "Y's_neighbours_Å": "C 1.41, Si 1.67", "gap_at_Γ_eV": {"r²SCAN+rVV10": 2.78, "PBE0-D3(BJ)": 4.28}}, "atoms_about_M_at_the_top_Å": "Si(M) 0.00 0.00 0.00; C 0.45 -0.95 -1.55; C -1.85 -0.37 0.11; O(Y) -0.28 1.81 0.60; H(H) 0.72 1.92 0.14; Si 1.02 -1.32 1.57; H 0.01 -1.95 -1.43; H -2.34 0.05 -0.78; H -0.08 -0.52 -2.42; H -2.03 -1.45 0.08; H -2.36 0.04 0.99; H 0.26 1.36 2.56; C -0.36 2.07 2.02; Si(X) 2.25 1.62 -1.02; H -0.42 -2.95 0.22; H -1.84 2.26 -1.20; H 2.04 1.93 1.53; Si 2.21 -0.99 -2.22; H -1.40 1.98 2.32; H 1.33 1.03 -3.19; H -0.46 3.04 -1.92; C 2.30 0.84 -2.69; H -0.02 3.08 2.22; H 2.20 3.12 -1.17; H -2.98 2.38 1.23; C 4.00 1.25 -0.35; C 2.62 2.83 1.77; H -0.51 4.18 0.77; H 1.98 3.69 1.62; Si 4.16 2.76 0.71", "rates": {"25 °C": {"log10_prefactor_per_s": 14.3, "log10_rate_once_there_per_s": -11.4, "log10_rate_at_1_bar_per_s": -24.5, "its_range_over_the_methods": [-31.6, -24.5], "free_energy_of_reaction_eV": 0.23}, "400 °C": {"log10_prefactor_per_s": 13.2, "log10_rate_once_there_per_s": 1.8, "log10_rate_at_1_bar_per_s": -9.0, "its_range_over_the_methods": [-12.1, -9.0], "free_energy_of_reaction_eV": 0.97}, "900 °C": {"log10_prefactor_per_s": 12.8, "log10_rate_once_there_per_s": 6.3, "log10_rate_at_1_bar_per_s": -3.5, "its_range_over_the_methods": [-5.3, -3.5], "free_energy_of_reaction_eV": 1.91}}}}], "run_times": ["r²SCAN+rVV10 relaxation of the film alone, in VASP, 5 runs (144 atoms): 176 to 213 s each on 16 vCPUs (AMD EPYC, Intel Xeon).", "a search for the reaction's paths with the learned potential PET-MAD and D3(BJ), 5 runs (150 atoms): 1,503 to 4,519 s each on 8 vCPUs (Intel Xeon).", "r²SCAN+rVV10 search for the saddle and its two sides, in VASP, with the learned potential PET-MAD choosing the steps, 5 runs (150 atoms): 1,866 to 3,221 s each on 16 vCPUs (AMD EPYC, Intel Xeon).", "r²SCAN+rVV10 relaxation of the products, in VASP, with the learned potential PET-MAD choosing the steps, 5 runs (150 atoms): 176 to 302 s each on 16 vCPUs (AMD EPYC).", "single points in r²SCAN+rVV10, then rev-vdW-DF2, then r²SCAN, then PBE0-D3(BJ), in VASP, 19 runs (6 to 150 atoms): 226 to 1,813 s each on 16 vCPUs (AMD EPYC, Intel Xeon).", "r²SCAN+rVV10 vibrations of the reacting atoms, by finite differences, in VASP, 20 runs (144 to 150 atoms): 484 to 3,100 s each on 16 vCPUs (AMD EPYC, Intel Xeon).", "r²SCAN+rVV10 single points with no spin, opposed spins and as a triplet, in VASP, 10 runs (150 atoms): 507 to 776 s each on 16 vCPUs (AMD EPYC).", "r²SCAN+rVV10 relaxation of the film once the gas is taken out, in VASP, with the learned potential PET-MAD choosing the steps, 5 runs (144 atoms): 165 to 431 s each on 16 vCPUs (AMD EPYC).", "r²SCAN+rVV10 relaxation and vibrations of the free gas, in VASP (6 atoms): 964 s on 16 vCPUs (AMD EPYC)."]}